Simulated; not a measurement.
{"formula": "Ca4PBr5", "space_group": "C2/m", "property": "orbital make-up of the electronic states", "method": {"name": "r²SCAN+rVV10, with Löwdin's projections of the states", "program": "our DFT code", "known_error": "In our tests on 61 crystals, our DFT code and VASP agreed within 0.05 eV on a centre and 1 point on a share nine times in ten, but another choice of orbitals often changes a share by 10 to 60% of itself, and typically moves a centre by 0.1 eV, or by 0.3 for an early metal's d and 0.7 for a metal's p."}, "notes": ["Our DFT code projects the states on free atoms' orbitals, made orthogonal by Löwdin's method, and our own script averages over energy, so counts and shares are approximate.", "A shell's centre is the mean energy of the middle 80% of its filled states, over all its element's atoms, and its marks are the means around their 10% and 90% points. Its count includes its share of the bonds, so a formally empty shell has one too.", "Energies are from the valence-band top, and states are counted down to −17 eV. A shell may have gaps between its marks, so its centre is a mean and needn't be a level. Weight in a distant band can pull a mark far out, and the centre too.", "The shares of the highest filled and the lowest empty state are means over any states that are degenerate with them. Those within 0.3 eV can differ, since a flatter band nearby can outweigh that state.", "The rest of the states lies in shells that aren't named, such as most elements' outer s, or in no orbital, as between the atoms. Most metals' empty p shells aren't projected on, so their neighbours' counts and shares take in part of that weight.", "The empty d shell of Ca is projected on for the shares, and not for the counts.", "The d shell of Ca is wide enough to take in part of the neighbours' states, so its weight in the filled states can be too high.", "These states are calculated without spin–orbit coupling, which would split Br 4p.", "The remaining notes are on the crystal's structure and ground state.", "The gap of a halide in r²SCAN+rVV10 is typically 25 to 35% too narrow, by our tests."], "values": {"filled_shells": {"P 3p": {"electrons_per_atom": 5.1, "centre_eV": -0.74, "lower_mark_eV": -1.5, "upper_mark_eV": -0.4}, "Br 4p": {"electrons_per_atom": 5.7, "centre_eV": -3.45, "lower_mark_eV": -4.4, "upper_mark_eV": -2.7}}, "shares_within_0.3_eV_of_the_valence_band_top_percent": {"P 3p": 72, "Ca 3d": 24, "Br 4p": 2, "the rest": 2}, "shares_within_0.3_eV_of_the_conduction_band_bottom_percent": {"Ca 3d": 89, "Br 4p": 3, "the rest": 8}, "shares_of_the_highest_filled_state_percent": {"P 3p": 74, "Ca 3d": 22, "Br 4p": 3, "the rest": 1}, "shares_of_the_lowest_empty_state_percent": {"Ca 3d": 91, "Br 4p": 1, "the rest": 8}}, "structure": {"cell": {"a": 18.087, "b": 4.183, "c": 8.185, "beta": 105.25}, "sites": [["Ca", "4i", 0.1613, 0, 0.1012], ["Ca", "4i", 0.4975, 0, 0.7637], ["P", "2a", 0, 0, 0], ["Br", "2c", 0, 0, 0.5], ["Br", "4i", 0.3309, 0, 0.1521], ["Br", "4i", 0.3304, 0, 0.655]], "relaxed_in": "r²SCAN+rVV10", "starting_structure": "a calculated one from the Alexandria database"}, "ground_state": {"method": "r²SCAN+rVV10", "program": "our DFT code", "energy_above_hull_meV_per_atom": 3, "magnetic_order": "none"}, "run_times": {"this_property": ["Our DFT code, r²SCAN+rVV10 single point with density of states, 2 runs (10 atoms, 144 k-points, 1,372-point k-mesh for the density of states): 25 to 78 s each on 16 vCPUs.", "Of these, the runs added for the analysis of the shells (methods run: r²SCAN+rVV10) used 6.7 vCPU-minutes.", "Of these, the runs added for the analysis of the band edges (methods run: r²SCAN+rVV10) used 21 vCPU-minutes.", "A calculation may also rest on runs that weren't added for it."]}}